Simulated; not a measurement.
{"formula": "Co3Ni", "space_group": "R-3m", "property": "orbital make-up of the electronic states", "method": {"name": "r²SCAN, with Löwdin's projections of the states", "program": "our DFT code", "known_error": "In our tests on 61 crystals, our DFT code and VASP agreed within 0.05 eV on a centre and 1 point on a share nine times in ten, but another choice of orbitals often changes a share by 10 to 60% of itself, and typically moves a centre by 0.1 eV, or by 0.3 for an early metal's d and 0.7 for a metal's p."}, "notes": ["Our DFT code projects the states on free atoms' orbitals, made orthogonal by Löwdin's method, and our own script averages over energy, so counts and shares are approximate.", "A shell's centre is the mean energy of the middle 80% of its filled states, over all its element's atoms, and its marks are the means around their 10% and 90% points. Its count includes its share of the bonds, so a formally empty shell has one too.", "Energies are from the Fermi level, and states are counted down to −12 eV. A shell may have gaps between its marks, so its centre is a mean and needn't be a level. Weight in a distant band can pull a mark far out, and the centre too.", "Densities of states are of both spins, and are converged to about 5%, except beside narrow peaks and in dips. Those at the Fermi level are averaged over about 0.1 eV, so beside a steep edge they take in its tail.", "The rest of the states lies in shells that aren't named, such as most elements' outer s, or in no orbital, as between the atoms. Most metals' empty p shells aren't projected on, so their neighbours' counts and shares take in part of that weight.", "The remaining notes are on the crystal's structure and ground state.", "r²SCAN puts the magnetic metals Cr, Fe and Co too low in energy beside many of their compounds, so one that has been made can seem unstable, most of all where that element is among its competing phases.", "r²SCAN can give a metal moments that are too large, or that the real one lacks, and can choose the wrong order."], "caution": "The crystal's structure or ground state is in some doubt; see the notes after the results.", "structure": {"cell": {"a": 2.466, "c": 24.348}, "sites": [["Co", "3a", 0, 0, 0], ["Co", "6c", 0, 0, 0.2502], ["Ni", "3b", 0, 0, 0.5]], "relaxed_in": "r²SCAN", "starting_structure": "a calculated one from the Alexandria database"}, "values": {"filled_shells": {"Co 3d": {"electrons_per_atom": 7.8, "centre_eV": -2.94, "lower_mark_eV": -5.1, "upper_mark_eV": -1.0}, "Ni 3d": {"electrons_per_atom": 8.8, "centre_eV": -2.41, "lower_mark_eV": -4.4, "upper_mark_eV": -0.9}}, "states_at_the_fermi_level_per_eV_per_atom": 0.81, "mean_states_per_eV_per_atom_in_ranges_from_the_fermi_level": {"−1.5 to 0 eV": 1.18, "−0.3 to 0 eV": 0.78, "0 to 0.3 eV": 0.96, "0 to 1.5 eV": 1.09}, "shares_at_the_fermi_level_percent": {"Co 3d": 64, "Ni 3d": 25, "the rest": 11}, "states_at_the_fermi_level_per_eV_per_atom_of_its_element": {"Co 3d": 0.69, "Ni 3d": 0.79}}, "ground_state": {"method": "r²SCAN", "program": "our DFT code", "energy_above_hull_meV_per_atom": 36, "magnetic_order": "ferromagnetic"}, "notes_on_the_results": {"notes": ["Within 1.5 eV of the Fermi level the density of states, per eV and atom and averaged over about 0.1 eV, is highest (2.52) at the lower end of that range. Within 1.5 eV of the Fermi level it is lowest (0.53) at the upper end of that range.", "The remaining notes are on the crystal's structure and ground state.", "The crystal lies 36 meV per atom above another structure of this formula, one from the Materials Project in space group P6_3/mmc."]}, "run_times": {"this_property": ["Our DFT code, r²SCAN single point with density of states (4 atoms, 16×16×16 k-mesh, 31×31×31 k-mesh for the density of states, spin-polarised): 60 s on 16 vCPUs (AMD EPYC)."]}}